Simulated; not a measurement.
{"formula": "Y2Cu5Ga3", "space_group": "Ibam", "property": "plasma frequency and Fermi velocity", "method": {"name": "r²SCAN", "program": "The DFT code and BoltzTraP2 26.3.1", "known_error": "In our tests on 28 metals, its plasma frequencies missed the measured ones by 13% in the median and were mostly too high, most of all in the magnets Fe and FeSn, at 1.7 and 2.6 times the measured."}, "notes": ["BoltzTraP2 interpolated the bands from 1976 irreducible k-points. The sums over the Fermi surface are at 300 K, without spin–orbit coupling. The plasma frequency is Drude's, unscreened. All electrons are taken to have one mean free path λ, which isn't calculated. Correlations that make electrons heavier are left out."], "values": {"plasma_frequency_eV": 4.25, "rms_fermi_velocity_1e5_m_per_s": 4.88, "resistivity_times_mean_free_path_1e-16_ohm_m2": 14.2, "lowest_plasma_frequency_eV": 3.97, "highest_plasma_frequency_eV": 4.74, "resistivity_times_mean_free_path_along_best_axis_1e-16_ohm_m2": 11.1, "resistivity_times_mean_free_path_along_worst_axis_1e-16_ohm_m2": 16.8}, "structure": {"cell": {"a": 10.027, "b": 11.451, "c": 5.767}, "sites": [["Y", "8j", 0.2409, 0.1251, 0], ["Cu", "4a", 0, 0, 0.25], ["Cu", "8g", 0, 0.2625, 0.25], ["Cu", "8j", 0.1412, 0.3798, 0], ["Ga", "4b", 0.5, 0, 0.25], ["Ga", "8j", 0.1229, 0.8684, 0]], "relaxed_in": "r²SCAN", "starting_structure": "a calculated one from the Alexandria database"}, "ground_state": {"method": "r²SCAN", "program": "dft", "energy_above_hull_meV_per_atom": 46, "magnetic_order": "none"}, "notes_on_the_results": {"notes": ["The plasma frequency is 4.74 eV along c, 4.00 along b and 3.97 along a, with a root mean square of 4.25. On their own k-mesh, these sums have 0.48 states per eV and atom at the Fermi level.", "The resistivity times λ is 11.1 × 10⁻¹⁶ Ω m² along c, 16.3 along b and 16.8 along a, with a harmonic mean of 14.2."]}, "run_times": {"this_property": ["r²SCAN single point with band energies, 13 runs (20 atoms, 144 k-points): from 13 s (bands at 51 k-points) to 86 s (bands at 494 k-points) on 16 vCPUs, summing to 12 min.", "BoltzTraP2, band interpolation and Boltzmann transport, 5 runs (20 atoms, 11 bands): from 2 s (51 irreducible k-points) to 22 s (1,976 irreducible k-points) on 4 vCPUs (AMD EPYC), summing to 45 s.", "Together these used 3.1 vCPU-hours."]}}